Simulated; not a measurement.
{"formula": "Pd6AlBi", "space_group": "P4/mmm", "property": "orbital make-up of the electronic states", "method": {"name": "r²SCAN, with Löwdin's projections of the states", "program": "our DFT code", "known_error": "In our tests on 61 crystals, our DFT code and VASP agreed within 0.05 eV on a centre and 1 point on a share nine times in ten, but another choice of orbitals often changes a share by 10 to 60% of itself, and typically moves a centre by 0.1 eV, or by 0.3 for an early metal's d and 0.7 for a metal's p."}, "notes": ["Our DFT code projects the states on free atoms' orbitals, made orthogonal by Löwdin's method, and our own script averages over energy, so counts and shares are approximate.", "A shell's centre is the mean energy of the middle 80% of its filled states, over all its element's atoms, and its marks are the means around their 10% and 90% points. Its count includes its share of the bonds, so a formally empty shell has one too.", "Energies are from the Fermi level, and states are counted down to −12 eV, or −17 for Al 3p, Bi 6s and Bi 6p. A shell may have gaps between its marks, so its centre is a mean and needn't be a level. Weight in a distant band can pull a mark far out, and the centre too.", "Densities of states are of both spins, and are converged to about 5%, except beside narrow peaks and in dips. Those at the Fermi level are averaged over about 0.1 eV, so beside a steep edge they take in its tail.", "The rest of the states lies in shells that aren't named, such as most elements' outer s, or in no orbital, as between the atoms. Most metals' empty p shells aren't projected on, so their neighbours' counts and shares take in part of that weight.", "These states are calculated without spin–orbit coupling, which would split Bi 6p."], "structure": {"cell": {"a": 3.996, "c": 7.933}, "sites": [["Pd", "1a", 0, 0, 0], ["Pd", "1b", 0, 0, 0.5], ["Pd", "4i", 0, 0.5, 0.2327], ["Al", "1c", 0.5, 0.5, 0], ["Bi", "1d", 0.5, 0.5, 0.5]], "relaxed_in": "r²SCAN", "starting_structure": "a calculated one from the Alexandria database"}, "values": {"filled_shells": {"Pd 4d": {"electrons_per_atom": 9.3, "centre_eV": -2.76, "lower_mark_eV": -4.7, "upper_mark_eV": -1.0}, "Al 3p": {"electrons_per_atom": 1.9, "centre_eV": -3.96, "lower_mark_eV": -5.8, "upper_mark_eV": -1.6}, "Bi 6s": {"electrons_per_atom": 1.7, "centre_eV": -11.22, "lower_mark_eV": -12.6, "upper_mark_eV": -2.1}, "Bi 6p": {"electrons_per_atom": 2.9, "centre_eV": -4.61, "lower_mark_eV": -6.2, "upper_mark_eV": -1.5}}, "states_at_the_fermi_level_per_eV_per_atom": 0.23, "mean_states_per_eV_per_atom_in_ranges_from_the_fermi_level": {"−1.5 to 0 eV": 1.1, "−0.3 to 0 eV": 0.63, "0 to 0.3 eV": 0.14, "0 to 1.5 eV": 0.35}, "shares_at_the_fermi_level_percent": {"Pd 4d": 75, "Bi 6p": 9, "Al 3p": 2, "the rest": 13}, "states_at_the_fermi_level_per_eV_per_atom_of_its_element": {"Pd 4d": 0.23, "Al 3p": 0.045, "Bi 6s": 0.005, "Bi 6p": 0.15}}, "ground_state": {"method": "r²SCAN", "program": "our DFT code", "energy_above_hull_meV_per_atom": 4, "magnetic_order": "none"}, "notes_on_the_results": {"notes": ["Within 1.5 eV of the Fermi level the density of states, per eV and atom and averaged over about 0.1 eV, is highest (2.02) at the lower end of that range. Within 1.5 eV of the Fermi level it is lowest (0.14) at +0.20 eV."]}, "run_times": {"this_property": ["Our DFT code, r²SCAN single point with density of states (8 atoms, 405 k-points, 2,601-point k-mesh for the density of states): 15 s on 16 vCPUs (AMD EPYC)."]}}